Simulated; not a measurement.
{"formula": "Ba2CrO5", "space_group": "C2/m", "property": "band gap", "method": {"name": "HSE06, without phonons or spin–orbit coupling, but for the values that name the coupling", "program": "dft", "known_error": "We have no test on chromates, and in our tests on 35 oxides of other early transition metals with wide gaps, HSE06 lay 1.0 eV above the measured edge of absorption on average."}, "notes": ["The chromate ion also absorbs light below this gap, by an excitation within the ion, so the gap is no edge of absorption.", "HSE06's band edges were sought on its k-mesh, at points where the ground state's bands lie at or near their edges, and where its own levels pointed to a narrower gap. So a place that symmetry doesn't fix is usually taken from those bands, and is only rough.", "Coordinates of k are in the reciprocal axes of the conventional cell."], "structure": {"cell": {"a": 14.453, "b": 5.946, "c": 7.532, "beta": 116.21}, "sites": [["Ba", "4i", 0.0142, 0, 0.2659], ["Ba", "4i", 0.3477, 0, 0.8836], ["Cr", "4i", 0.3315, 0, 0.3524], ["O", "4g", 0, 0.2473, 0], ["O", "4i", 0.2156, 0, 0.3413], ["O", "4i", 0.4156, 0, 0.5848], ["O", "8j", 0.1552, 0.2732, 0.7614]], "relaxed_in": "r²SCAN", "starting_structure": "a calculated one from the Open Quantum Materials Database"}, "values": {"band_gap_eV": 2.35, "gap_type": "indirect, but nearly direct", "valence_top_at": "zone-boundary point k = (1, 0, −0.5)", "conduction_bottom_at": "near k = (0, 0.59, 0)", "least_direct_gap_eV": 2.38, "least_direct_gap_at": "zone-boundary point k = (1, 0, −0.5)", "band_gap_with_spin_orbit_eV": 2.35}, "ground_state": {"method": "r²SCAN", "program": "dft", "energy_above_hull_meV_per_atom": 8, "band_gap_eV": 1.33, "magnetic_order": "none"}, "notes_on_the_results": {"notes": ["Spin–orbit coupling doesn't change the gap in r²SCAN on this structure, and so is taken not to change HSE06's."]}, "run_times": {"this_property": ["HSE06 single point with band energies (16 atoms, 48 k-points, bands at 6 k-points): 23 s on 16 vCPUs (AMD EPYC).", "r²SCAN+SOC single point with band energies (16 atoms, 36 k-points, with a search for the band edges over many further k-points): 17 s on 16 vCPUs (AMD EPYC).", "Together these used 11 vCPU-minutes.", "Of these, the runs added for a study of the band edges with spin–orbit coupling (methods run: r²SCAN+SOC) used 4.5 vCPU-minutes.", "A calculation may also rest on runs that weren't added for it."]}}